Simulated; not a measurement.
{"title": "Selective deposition: a molecule's loss from a full layer of BuPO₃H₂ [butylphosphonic acid] on bare W(110), by H₂ [hydrogen]", "notation": "A star marks what is bound to the surface. Where an atom or a bond is called the face's, it may be the layer's.", "scope": "Only a few sorts of loss were searched, and “the by-product” is whatever leaves the layer. The co-reactant has to react within the layer. Any that splits elsewhere on the metal and diffuses in is left out. No other isomer of what leaves was searched.", "series": [{"series": "Selective deposition: a molecule's loss from a layer of BuPO₃H₂ [butylphosphonic acid] on each surface, by H₂ [hydrogen]", "what_changes": "the surface"}, {"series": "Selective deposition: a molecule's loss from a layer of each inhibitor on bare W(110), by H₂ [hydrogen]", "what_changes": "the inhibitor"}, {"series": "Selective deposition: a molecule's loss from a layer of BuPO₃H₂ [butylphosphonic acid] on bare W(110), by each co-reactant", "what_changes": "the co-reactant"}], "method": {"slab": "The slab was cut from the bulk crystal, with 4 atomic layers. The lowest 2 are held at the bulk's places. Its pattern was then repeated in a wider cell. It carries a layer of PC₄H₁₀O₃ from BuPO₃H₂, held by O–W bonds (BuPO₃H₂ → PC₄H₁₀O₃* + ½ H₂), with 8 in the cell, or 5.4 per nm². Learned potentials proposed that packing, and it's full by our own criterion. For each sort of loss up to three molecules were tried, from the half that the potential finds better held (or the nearest pairs, for a disulfide), and the easiest is given. A weaker one may go sooner, and the last ones later. For this record DFT relaxed all but the 42 held atoms of the slab's 228 (W₈₄P₈C₃₂H₈₀O₂₄), in a periodic cell of 12.94 by 12.94 Å at 118° (1.48 nm²) that is 32.5 Å high.", "dft": "Plane-wave PAW DFT, with a cutoff of 540 eV (around which the plane waves fade out), a 2×2 mesh of k-points shifted from Γ by 0.5 and 0.5 of a step, Gaussian smearing of 0.2 eV and a dipole correction. Each gas is one molecule in a box, at the same cutoff. Structures were converged on r²SCAN+rVV10's own forces, to 0.03 eV/Å unless a doubt says otherwise, by our optimiser, in which a learned potential only chooses the next point. Each energy is then a single point with a search for lower electronic states, magnetic ones included. The values in optB88-vdW, rev-vdW-DF2 and RPBE are such single points on r²SCAN+rVV10's structures, and not those methods' own minima or saddles. RPBE has no dispersion term, so can put a state that dispersion binds, as it does a large adsorbed molecule, far too high.", "search_for_poses": "The bound state is the lowest unreacted one that the searches for reactions met, so only places near the reacting sites were tried.", "search_for_reactions": "The sorts of reaction were chosen by rule, from the molecule's groups and the face's sites. Each was searched with the potential PET-MAD (PET-MAD-S 1.6, learned from r²SCAN without spin), with D3(BJ) added, from many docked starts at a few sites of each kind, by climbing from half-made bonds and by driving them. DFT followed the likeliest paths of the likeliest sorts, going by their tops and by how firmly their products are held. A product is its own path's, and a lower one may lie at another site. A saddle has a negative curvature in DFT, and was followed down on both sides. No barrier was searched for between the gas, the bound state and a path's own start. A lower path, or another reaction altogether, may exist.", "warnings": "The optimiser's points go through the program's interface for dynamics, which can warn of a trajectory's energy whenever the search jumps to an unrelated structure. A real change of electronic state at a given structure shows against its single point, and is then listed as a doubt.", "states": "All of these are r²SCAN+rVV10's, unless a key names another method. An atom's number is its place in the cell, and a bonded neighbour is any atom within about 1.3 times the sum of the covalent radii, which at a saddle can be a mere contact. Energies count from the surface before the step, with any arriving gas far away. An imaginary wavenumber is from DFT's curvature along a direction that the optimiser's model gave, so its size is a lower limit. Where a molecule has no bound empty level, its LUMO is a state of its box. A d band's centre is taken from 10 eV below the Fermi level to 5 eV above. The dipole is the whole cell's, and is positive where its positive end is on top. Lists of vibrations hold the other atoms still, and so can give a smaller imaginary one. Positions are those of the molecule and the atoms that hold it, with the vacuum along +z."}, "known_errors": ["This method's transition states missed our check against measurements: r²SCAN+rVV10 put 18 of 19, mostly of small molecules on silicon and metals, lower against the gas than experiments do, and was off by 0.38 eV on average (76% of their mean size, or 3.7 decades in a rate at 250 °C), and rev-vdW-DF2 by 0.30 eV (59%). A second check judged r²SCAN+rVV10's mean errors by pass marks that we fixed beforehand. Its measurements are mostly of small molecules, and its desorptions mostly of weakly bound ones, near 200 K. The 55 free-energy barriers to desorption from metals were 22% off, mostly too high, which passes, but is no better than guessing one value for all (rev-vdW-DF2 was 30% off, mostly too low, and misses). Without Au and Ag r²SCAN+rVV10's error is 32%, which would miss. The 31 on bare oxides and graphite were 18% off, which passes (rev-vdW-DF2 was 29% off, and misses). The 20 prefactors of desorption were 1.5 decades off, mostly too high, which only just passes, but is no better than guessing one value for all. The 16 free-energy barriers to a first reaction on metals were 26% off, mostly too low, which misses (rev-vdW-DF2 was 26% off, mostly too low, and misses). The 14 free-energy barriers to a layer's decomposition on metals were 51% off, mostly too high, which misses, and is no better than guessing one value for all (rev-vdW-DF2 was 50% off, and misses). The worst was four times too high, in a perfect layer that left its fragments no free site, and 3 more layers gave no value. The 10 chances that a precursor reacts at a collision were 4.2 decades off, too high in 8, which misses, and is no better than guessing one value for all (rev-vdW-DF2 was 4.0 decades off, too high in 8, and misses). About half of those references are our estimates from the dose that saturates a face, whereas the calculation is for its best site. The 12 chances that H₂ or CH₄ reacts at a collision with a metal were 1.6 decades off, too high in 12, which passes (rev-vdW-DF2 was 1.0 decades off, too high in 10, and passes). The 43 full layers' densities were 27% off, which misses. On metals the outcome was right for 42 of 43 molecules that react on heating, and 18 of 27 that leave whole, which misses. Another 5 of its slowest cases hadn't ended. No rate was checked for a precursor of Mo, Ru or Hf, on a native oxide, or for any precursor on a layer.", "Outside the rates, energies are electronic ones, extrapolated to no smearing, with no zero-point, thermal or entropy terms and no spin–orbit coupling. They hold for this slab and coverage, and the slab's size wasn't varied for this case.", "The layer is one small, perfect patch, and its neighbours' rearranging adds noise to every energy. A molecule beside a gap, a step or an earlier loss may go much sooner. One that has made further bonds to the face or to its neighbours, which this layer leaves out, may go much later.", "These are calculated steps on ideal slabs, and no forecast of whether or where a film grows, even where the methods agree. A rule that we built on such steps called 22 of 50 published cases of selective deposition rightly (44%), where always saying “no selectivity” gets 25."], "doubts": ["Some of these results are doubtful; see the notes after them."], "binding": {"value": {"quantity": "adsorption energy, which is negative where it binds. With its sign turned it's the barrier to desorption, if none lies in the way of adsorption", "eV": {"r²SCAN+rVV10": -0.1, "optB88-vdW": 0.09, "rev-vdW-DF2": 0.03, "RPBE": 0.41}, "agreement": "The slab's 3 methods with dispersion disagree on the sign, and span 0.19 eV, about a value near zero. RPBE, without dispersion, has the opposite sign to r²SCAN+rVV10."}, "held_by": "2 bonds between its H and the face's W", "shortest_distances_Å": {"its H to the face's W": 1.83}, "its_most_stretched_bond": "H–H, by 18%", "states": {"the surface alone": {"bonded_neighbours_Å": {"W75": "10 W at 2.63 to 3.18"}, "bader_charges_e": {"W75": 0.03}, "work_function_eV": 2.3, "d_band_centres_from_the_fermi_level_eV": {"W75": -0.3}, "dipole_e_Å": 2.26}, "the free molecule": {"bonded_neighbours_Å": {"H229": "H230 0.74", "H230": "H229 0.74"}, "bader_charges_e": {"H229": 0.0, "H230": 0.0}, "homo_lumo_gap_eV": {"r²SCAN+rVV10": 10.91}}, "the bound molecule": {"bonded_neighbours_Å": {"W75": "H230 1.83, H229 1.83, 10 W at 2.62 to 3.21", "H229": "H230 0.87, W75 1.83", "H230": "H229 0.87, W75 1.83"}, "bader_charges_e": {"W75": 0.14, "H229": -0.03, "H230": -0.1, "sum over the atoms from the gas": -0.13}, "work_function_eV": 2.35, "dipole_e_Å": 2.21}}, "vibrations": {"method": "r²SCAN+rVV10, harmonic, with imaginary wavenumbers written as negative", "moving_atoms": "H3O", "zero_point_energy_less_the_reactants_eV": 0.15, "wavenumbers_per_cm": [2854, 2624, 1758, 1215, 1067, 919, 763, 528, 478, 340, 303, 298]}, "positions_Å": "W75 4.39 10.40 12.57; H229 3.48 10.52 14.16; H230 4.32 10.51 14.39"}, "reactions": [{"sort": "the group's replacement by the co-reactant", "equation": "C₄H₁₀O₃P* + H₂ → BuPO₃H₂ + H*", "reacting_bonds": {"where_the_path's_search_began": "at a W atom bonded to ten W, for the second molecule that was tried", "bonds_to_form": ["H230–O218"], "bonds_to_break": ["H229–H230"], "pairs_that_the_search_drew_together": ["H229–W75"], "bonds_free_to_break_or_stay": ["O216–W79", "O218–W80"]}, "outcome": "One saddle was found on the path. The product has a lower form, which a learned potential found and DFT relaxed, and the way to it wasn't calculated.", "values": [{"quantity": "barrier, from the bound molecule to the highest saddle", "eV": {"optB88-vdW": 1.41, "rev-vdW-DF2": 1.38, "RPBE": 1.14}}, {"quantity": "energy of the highest saddle, from the reactants apart", "eV": {"rev-vdW-DF2": 1.41, "RPBE": 1.55}}, {"quantity": "reaction energy with all the products on the surface, from the reactants apart", "eV": {"r²SCAN+rVV10": 0.96, "optB88-vdW": 1.06, "rev-vdW-DF2": 0.96, "RPBE": 0.98}, "agreement": "The slab's 3 methods with dispersion agree on the sign, and span 0.10 eV, or 10% of r²SCAN+rVV10's value. RPBE, without dispersion, has the same sign as r²SCAN+rVV10."}, {"quantity": "reaction energy with the by-product in the gas, from the reactants apart"}, {"quantity": "the same, with the product in its settled form", "eV": {"optB88-vdW": 2.64, "rev-vdW-DF2": 2.23, "RPBE": -1.04}}, {"quantity": "desorption energy of the by-product, which includes the surface's relaxation afterwards, with no barrier searched for", "eV": {"optB88-vdW": 1.81, "rev-vdW-DF2": 1.5, "RPBE": -1.84}}], "states": [{"state": "the path's start", "is": "a minimum", "energy_eV": -0.1, "lengths_Å": {"H230–O218": 2.74, "H229–H230": 0.87, "H229–W75": 1.83, "O216–W79": 2.12, "O218–W80": 2.18}, "bonded_neighbours_Å": {"W75": "H230 1.83, H229 1.83, 10 W at 2.62 to 3.21", "W79": "O216 2.12, 10 W at 2.71 to 3.21", "W80": "O218 2.18, 10 W at 2.72 to 3.17", "O216": "P215 1.51, W79 2.12", "O218": "P215 1.54, W80 2.18", "H229": "H230 0.87, W75 1.83", "H230": "H229 0.87, W75 1.83"}, "bader_charges_e": {"W75": 0.14, "W79": 0.34, "W80": 0.31, "O216": -1.5, "O218": -1.51, "H229": -0.03, "H230": -0.1, "sum over the atoms from the gas": -0.13}, "work_function_eV": 2.35, "dipole_e_Å": 2.21, "other_bonds_since_the_reactants": "W75–H230 formed"}, {"state": "the saddle", "is": "a saddle", "lengths_Å": {"H230–O218": 1.05, "H229–H230": 1.41, "H229–W75": 1.75, "O216–W79": 2.17, "O218–W80": 2.45}, "angles_deg": {"H229–H230–O218": 165, "W80–O218–H230": 73}, "imaginary_wavenumber_per_cm": 180, "bonded_neighbours_Å": {"W79": "O216 2.17, 10 W at 2.69 to 3.21", "W80": "O218 2.45, 10 W at 2.65 to 3.18", "O216": "P215 1.50, W79 2.17", "O218": "H230 1.05, P215 1.59, W80 2.45", "H229": "W75 1.75", "H230": "O218 1.05"}, "bader_charges_e": {"W75": 0.17, "W79": 0.3, "W80": 0.12, "O216": -1.51, "O218": -1.45, "H229": -0.44, "H230": 0.57}, "work_function_eV": 2.27, "dipole_e_Å": 2.28}, {"state": "the path's end", "is": "a minimum", "energy_eV": 0.96, "lengths_Å": {"H230–O218": 1.06, "H229–H230": 2.83, "H229–W75": 1.96, "O216–W79": 2.16, "O218–W80": 2.36}, "bonded_neighbours_Å": {"W75": "H229 1.96, 10 W at 2.62 to 3.17", "W79": "O216 2.16, 10 W at 2.69 to 3.21", "W80": "O218 2.36, 10 W at 2.66 to 3.17", "O216": "P215 1.50, W79 2.16", "O218": "H230 1.06, P215 1.58, W80 2.36", "H229": "W72 1.93, W76 1.93, W75 1.96", "H230": "O218 1.06"}, "bader_charges_e": {"W75": 0.1, "W79": 0.31, "W80": 0.17, "O216": -1.51, "O218": -1.48, "H229": -0.46, "H230": 0.67}, "work_function_eV": 2.16, "dipole_e_Å": 2.37, "other_bonds_since_the_reactants": "W72–H229 and W76–H229 formed"}, {"state": "the surface after the step", "is": "a minimum", "lengths_Å": {"H229–W75": 1.89}, "bonded_neighbours_Å": {"W75": "H229 1.89, 10 W at 2.64 to 3.25", "W79": "10 W at 2.61 to 3.21", "W80": "10 W at 2.63 to 3.14", "H229": "W75 1.89, W72 1.94, W76 2.00"}, "bader_charges_e": {"W75": 0.11, "W79": -0.03, "W80": -0.05, "H229": -0.45}, "work_function_eV": 2.26, "dipole_e_Å": 2.29, "other_bonds_since_the_reactants": "W72–H229 and W76–H229 formed"}, {"state": "the leaving gas", "is": "a molecule of PC₄H₁₁O₃", "lengths_Å": {"H230–O218": 0.96}, "bonded_neighbours_Å": {"O216": "P215 1.47", "O218": "H230 0.96, P215 1.60", "H230": "O218 0.96"}, "bader_charges_e": {"O216": -1.54, "O218": -1.4, "H230": 0.61}, "homo_lumo_gap_eV": {"r²SCAN+rVV10": 6.8}}, {"state": "the settled product", "bonded_neighbours_Å": {"W75": "H229 1.93, 10 W at 2.63 to 3.25", "W79": "10 W at 2.61 to 3.20", "W80": "10 W at 2.63 to 3.15", "H229": "W71 1.91, W75 1.93, W72 1.99"}, "bader_charges_e": {"W75": 0.12, "W79": -0.02, "W80": -0.06, "H229": -0.45}, "work_function_eV": 2.27, "dipole_e_Å": 2.28}], "vibrations_at_its_top": {"method": "r²SCAN+rVV10, harmonic, with imaginary wavenumbers written as negative", "moving_atoms": "C4H12O5P", "zero_point_energy_less_the_reactants_eV": 0.11, "wavenumbers_per_cm": [3118, 3089, 3080, 3071, 3044, 3024, 3015, 3009, 2991, 2637, 2323, 1884, 1499, 1488, 1486, 1471, 1427, 1396, 1377, 1333, 1325, 1304, 1250, 1224, 1222, 1149, 1112, 1110, 1067, 1065, 1031, 1004, 985, 918, 912, 899, 887, 834, 785, 766, 732, 678, 560, 486, 476, 447, 424, 392, 378, 354, 321, 304, 277, 267, 259, 234, 223, 192, 173, 153, 136, 126, 120, 80, 56, -141]}, "positions_Å": {"the saddle": "W75 4.38 10.38 12.56; W79 7.10 8.74 12.66; W80 6.98 11.48 12.60; C211 6.78 11.19 20.88; C212 7.52 10.68 19.65; C213 6.62 10.62 18.42; C214 7.38 10.08 17.21; P215 6.49 9.92 15.68; O216 7.12 8.85 14.83; O217 5.00 9.67 16.05; O218 6.53 11.35 15.01; H219 6.35 12.18 20.69; H220 5.96 10.52 21.15; H221 7.44 11.28 21.75; H222 7.93 9.69 19.85; H223 8.38 11.33 19.44; H224 5.75 9.99 18.62; H225 6.24 11.62 18.20; H226 8.24 10.71 16.99; H227 7.77 9.08 17.43; H228 4.62 8.88 15.52; H229 4.30 11.32 14.04; H230 5.61 11.48 14.53", "the surface after the step": "W72 1.68 12.02 12.63; W75 4.46 10.34 12.58; W76 4.28 13.11 12.73; W79 7.10 8.74 12.56; W80 6.94 11.45 12.58; H229 3.34 11.53 13.52"}}], "notes_on_the_results": {"doubts": ["The layer is crowded, in that its weakest molecule gains 0.5 eV less than a lone one in r²SCAN+rVV10. Any one molecule's loss can relieve that, so a fast loss may only thin the layer."]}, "run_times": ["r²SCAN+rVV10 relaxation, with the learned potential PET-MAD choosing the steps, 6 runs (211 to 230 atoms): 244 to 1,710 s each on 16 vCPUs (AMD EPYC, Intel Xeon).", "r²SCAN+rVV10 single point, with a search for lower electronic states, 9 runs (211 to 230 atoms): 1,336 to 2,746 s each on 16 vCPUs (AMD EPYC, Intel Xeon).", "r²SCAN+rVV10 relaxation of a molecule in the DFT code, with the learned potential PET-MAD choosing the steps, 2 runs (2 to 19 atoms): 13 to 82 s each on 8 vCPUs (AMD EPYC, Intel Xeon).", "r²SCAN+rVV10 single point of a molecule in the DFT code, with a search for lower electronic states, 2 runs (2 to 19 atoms): 18 to 30 s each on 8 vCPUs (AMD EPYC).", "search for the step's paths with the learned potential PET-MAD and D3(BJ) (230 atoms): 15,827 s on 32 vCPUs (AMD EPYC).", "r²SCAN+rVV10 search for saddles and their ends in the DFT code, with the learned potential PET-MAD choosing the steps (230 atoms): 3,778 s on 16 vCPUs (AMD EPYC).", "anneals by molecular dynamics, and relaxations with a learned potential, and not DFT (211 atoms): 69 s on one shared H100.", "rev-vdW-DF2 single point, with a search for lower electronic states, 2 runs (211 to 228 atoms): 841 to 1,392 s each on 16 vCPUs (AMD EPYC, Intel Xeon).", "optB88-vdW single point, with a search for lower electronic states, 2 runs (211 to 228 atoms): 820 to 1,313 s each on 16 vCPUs (AMD EPYC).", "RPBE single point, with a search for lower electronic states, 2 runs (211 to 228 atoms): 702 to 716 s each on 16 vCPUs (AMD EPYC).", "rev-vdW-DF2 single point of a molecule in the DFT code, with a search for lower electronic states, 2 runs (2 to 19 atoms): 10 to 91 s each on 8 vCPUs (AMD EPYC, Intel Xeon).", "optB88-vdW single point of a molecule in the DFT code, with a search for lower electronic states, 2 runs (2 to 19 atoms): 10 to 80 s each on 8 vCPUs (AMD EPYC, Intel Xeon).", "RPBE single point of a molecule in the DFT code, with a search for lower electronic states, 2 runs (2 to 19 atoms): 6 to 48 s each on 8 vCPUs (AMD EPYC, Intel Xeon).", "rev-vdW-DF2 single points on 4 structures in the DFT code, with a search for lower electronic states (230 atoms): 3,889 s on 16 vCPUs (AMD EPYC).", "optB88-vdW single points on 4 structures in the DFT code, with a search for lower electronic states (230 atoms): 2,958 s on 16 vCPUs (AMD EPYC).", "RPBE single points on 4 structures in the DFT code, with a search for lower electronic states (230 atoms): 2,773 s on 16 vCPUs (AMD EPYC).", "r²SCAN+rVV10 force constants by finite differences in the DFT code, 11 runs (211 to 230 atoms): 865 to 16,399 s each on 16 vCPUs (AMD EPYC, Intel Xeon).", "r²SCAN+rVV10 force constants by finite differences in the DFT code, 2 runs (2 to 19 atoms): 25 to 495 s each on 8 vCPUs (AMD EPYC)."]}